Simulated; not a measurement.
{"formula": "Ag7Au3Sn", "space_group": "P3m1", "property": "Mössbauer parameters", "of": {"nucleus": "197Au"}, "method": {"name": "r²SCAN", "program": "dft", "known_error": "Those of linear gold(I) were 11 to 38% too small, and those of square-planar gold(III) up to 1.9 mm/s off, most of all where the measured one is near zero."}, "notes": ["Spin–orbit coupling is left out, which can move the gradients at and beside Au and Sn. In our tests it moved some heavy elements' by next to nothing, and Bi's in Bi₂Se₃ by over half.", "Where the asymmetry is near 1, the signs and Vzz's axis say little."], "values": {"sites": {"Au": {"isomer_shift_mm_per_s": null, "quadrupole_splitting_mm_per_s": 1.34, "Vzz_1e21_V_per_m2": 11.3, "asymmetry": 0.85, "Vzz_axis": "at right angles to c"}}}, "structure": {"cell": {"a": 5.804, "c": 7.092}, "sites": [["Ag", "1a", 0, 0, 0], ["Ag", "3d", 0.5032, 0.4968, 0.0039], ["Ag", "3d", 0.8317, 0.1683, 0.6641], ["Au", "3d", 0.1649, 0.8351, 0.3283], ["Sn", "1b", "1/3", "2/3", 0.6554]], "relaxed_in": "r²SCAN", "starting_structure": "a calculated one from the Alexandria database"}, "ground_state": {"method": "r²SCAN", "program": "dft", "energy_above_hull_meV_per_atom": 99, "magnetic_order": "none"}, "notes_on_the_results": {"notes": ["The parameters are for atoms at rest. Velocities are for the γ ray of 77.3 keV. The splitting has the sign of eQVzz, for the ground level's tabulated quadrupole moment Q of +547 mb (Stone, IAEA, INDC(NDS)-0833, 2021).", "At Au the isomer shift comes out as +0.86 mm/s.", "By Löwdin's projections in the DFT code, Au's d orbitals hold 9.77 electrons, and dxy + dx²−y² − (dxz + dyz)/2 − dz² is −0.05, with z along the axis of Vzz. These counts move charge from anions to cations, so they compare only between sites with like neighbours, and to about 0.03 electron. A positive imbalance makes Vzz more positive, but uneven p orbitals, which aren't counted, often outweigh it.", "The isomer shift is against a source in Pt, from the density at the nucleus by a straight line that is fitted to the measured shifts of 12 sites. It misses those by nearly a fifth of their range, so the shift isn't given as a value."]}, "run_times": {"this_property": ["r²SCAN single point with electric field gradients (11 atoms, 972 k-points): 2.0 min on 4 vCPUs (Intel Xeon).", "r²SCAN single point with electric field gradients on a coarser k-mesh as a check (11 atoms, 525 k-points): 71 s on 4 vCPUs (Intel Xeon).", "r²SCAN single point (11 atoms, 525 k-points): 2.4 min on 4 vCPUs (Intel Xeon).", "Together these used 22 vCPU-minutes."]}}